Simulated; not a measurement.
{"formula": "Mg3Rh2Ag", "space_group": "P4/mmm", "property": "Bader charges", "method": {"name": "r²SCAN, with Bader's analysis of the density", "program": "our DFT code", "known_error": "In our tests on over 100 crystals, our DFT code's and VASP's mean charges of an element differed by 0.01 e in the median, and by about 0.3 e at most, in perchlorates, where our DFT code's match a calculation with all the electrons."}, "notes": ["A Bader charge is not an oxidation state: in a salt it's usually smaller, and in an alloy it also counts how the atoms share the space.", "Our own script averages the atoms' charges, and gives any maximum of the density on a bond between two like atoms of a non-metal or metalloid to those atoms.", "Electrons between the atoms, as in an electride, count as an atom's unless the density has a maximum there."], "values": {"mean_charges_e": {"Mg": 1.58, "Rh": -1.79, "Ag": -1.14}, "mean_basin_volumes_Å3": {"Mg": 5.4, "Rh": 26.0, "Ag": 25.9}}, "structure": {"cell": {"a": 3.179, "c": 9.331}, "sites": [["Mg", "1a", 0, 0, 0], ["Mg", "2g", 0, 0, 0.3124], ["Rh", "2h", 0.5, 0.5, 0.1639], ["Ag", "1d", 0.5, 0.5, 0.5]], "relaxed_in": "r²SCAN", "starting_structure": "a calculated one from the Open Quantum Materials Database"}, "ground_state": {"method": "r²SCAN", "program": "our DFT code", "energy_above_hull_meV_per_atom": 15, "magnetic_order": "none"}, "notes_on_the_results": {"notes": ["The remaining notes are on the crystal's structure and ground state.", "The crystal lies 15 meV per atom above another structure of this formula, one from Alexandria in space group Cmmm."]}, "run_times": {"this_property": ["Our DFT code, r²SCAN single point with Bader charges (6 atoms, 968 k-points): 13 s on 4 vCPUs (AMD EPYC)."]}}